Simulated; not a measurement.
{"formula": "HfCrFeAl", "space_group": "F-43m", "property": "band gap", "method": {"name": "HSE06, without phonons or spin–orbit coupling, but for the values that name the coupling", "program": "dft", "known_error": "In our tests on 44 magnetic insulators of 3d metals, HSE06 missed the measured gap, mostly an edge of absorption, by 0.7 eV on average, and was usually too wide."}, "notes": ["The least direct gap is taken within one spin.", "HSE06 can open a false gap in a magnetic chalcogenide, pnictide or intermetallic compound of V, Cr, Fe, Co or Ni that is really a metal, or make a real gap far too wide: in one of our tests three times the measured one.", "That is with the moments along c, and is only an estimate, since a magnet's band edges may be other states in the two methods.", "The remaining notes are on the crystal's structure and ground state.", "r²SCAN puts the magnetic metals Cr, Fe and Co too low in energy beside many of their compounds, so one that has been made can seem unstable, most of all where that element is among its competing phases.", "r²SCAN can choose the wrong magnetic order, or give one to a crystal that really has none."], "structure": {"cell": {"a": 6.174}, "sites": [["Hf", "4a", 0, 0, 0], ["Cr", "4c", 0.25, 0.25, 0.25], ["Fe", "4d", 0.75, 0.75, 0.75], ["Al", "4b", 0.5, 0.5, 0.5]], "relaxed_in": "r²SCAN", "starting_structure": "a calculated one from the Open Quantum Materials Database"}, "values": {"band_gap_eV": 1.23, "gap_type": "between opposite spins", "valence_top_at": "Γ", "conduction_bottom_at": "X", "least_direct_gap_eV": 1.67, "least_direct_gap_at": "X", "band_gap_with_spin_orbit_eV": 1.21}, "ground_state": {"method": "r²SCAN", "program": "dft", "energy_above_hull_meV_per_atom": 84, "band_gap_eV": 0.92, "band_gap_with_spin_orbit_eV": 0.89, "magnetic_order": "ferrimagnetic"}, "notes_on_the_results": {"notes": ["The valence top is in the majority spin, and the conduction bottom in the other.", "The gap with spin–orbit coupling is HSE06's, less the 0.02 eV that the coupling takes from the gap in r²SCAN on this structure."]}, "run_times": {"this_property": ["HSE06 single point with band energies (4 atoms, 5×5×5 k-mesh, bands at 2 k-points, spin-polarised): 39 s on 16 vCPUs (Intel Xeon).", "HSE06 single point (4 atoms, 5×5×5 k-mesh, spin-polarised): 13 s on 16 vCPUs (Intel Xeon).", "Together these used 14 vCPU-minutes."]}}